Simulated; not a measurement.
{"formula": "BaCl2·H2O", "space_group": "Pnma", "property": "point defect", "of": {"defect": "interstitial Cl"}, "method": {"name": "r²SCAN supercell at one k-point, searched from several starting structures in PBEsol, relaxed in VASP, given its energies by single points in our DFT code, corrected for its size, and set against HSE06's band edges", "program": "VASP 6.6.1 for the supercells' structures, with our DFT code for their energies, our DFT code for the band edges and the permittivity, and pydefect 0.10.1 for the correction", "known_error": "This sort of defect wasn't checked systematically, but donors' levels deeper than 0.1 eV were 0.4 eV from measured ones on average, and anion vacancies' 0.6 eV; formation energies were 0.5 eV off for Schottky and Frenkel pairs, nearly all in halides, and a like calculation of neutral oxygen vacancies was 0.8 eV off. All those tests but the oxygen vacancies' had VASP's energies for the supercells, and not our DFT code's. The cells weren't relaxed again in our DFT code, which would usually change the energies only slightly. A capture's relaxation and emission peak are more sensitive to that."}, "notes": ["Charges from +1 to −1 were calculated, in a supercell of 72 atoms whose images lie 10.2 Å apart. There, at one mean-value k-point, away from Γ, VASP relaxed twelve defect structures with PBEsol, and then, with r²SCAN, the best at each charge that the defect held. A relaxation stops, often at its first step in the second functional, once it is predicted to gain under 4 meV more in the first or 8 meV in the second, and that gain is counted. One that runs out of steps may have up to 50 meV left. The size correction (after Kumagai and Oba) uses a static permittivity of 7.0 to 11.5 by axis.", "The remaining notes are on the crystal's structure and ground state.", "The gap in r²SCAN is typically 20 to 30% too narrow, by our tests."], "structure": {"cell": {"a": 11, "b": 4.515, "c": 9.124}, "sites": [["Ba", "4c", 0.1916, 0.25, 0.1013], ["O", "4c", 0.1535, 0.25, 0.5912], ["H", "4c", 0.0824, 0.25, 0.6551], ["H", "4c", 0.1185, 0.25, 0.494], ["Cl", "4c", 0.3783, 0.25, 0.8297], ["Cl", "4c", 0.3967, 0.25, 0.377]], "relaxed_in": "r²SCAN", "starting_structure": "a calculated one from the Materials Project"}, "values": {"host_band_gap_eV": 6.62, "stable_charges": [1, -1], "transition_levels": [{"charges": "+1/-1", "above_valence_band_eV": 1.86, "below_conduction_band_eV": 4.75}], "formation_energy_with_fermi_level_at_valence_band_top_eV": {"+1": 0.66, "0": 2.76, "-1": 4.39}, "formation_energy_with_fermi_level_in_mid_gap_eV": 1.08, "growth_for_these_energies": {"favours_the_defect": "most", "chemical_potentials_from_elements_at_0_K_eV": {"Cl": -1.2}, "in_equilibrium_with": ["Cl₂ gas at 1000 K and 1 bar"]}, "opposite_growth": {"chemical_potentials_from_elements_at_0_K_eV": {"Cl": -1.82}, "in_equilibrium_with": ["H₂ gas at 1000 K and 1 bar", "solid BaCl₂ from the Materials Project", "solid BaCl₂·2H₂O from the Materials Project", "solid Ba(OH)Cl·2H₂O from the Materials Project"], "adds_to_formation_energy_eV": 0.62}, "capture_of_a_carrier": {"charge_before": 0, "captures": "electron", "zero_phonon_line_eV": 4.98, "relaxation_energy_eV": 2.55, "mean_phonon_energy_meV": null, "huang_rhys_factor": null, "classical_barrier_to_nonradiative_capture_eV": null, "emission_peak_if_radiative_eV": 2.43, "emission_width_at_300_K_eV": 0.9}}, "ground_state": {"method": "r²SCAN", "program": "our DFT code", "energy_above_hull_meV_per_atom": 1, "magnetic_order": "none"}, "notes_on_the_results": {"notes": ["Aligned by the mean electrostatic potential, HSE06's valence-band top lies 0.56 eV below r²SCAN's, and its conduction-band bottom 0.16 eV above r²SCAN's, whose gap is 5.89 eV with the supercell's settings. Unless it is said below, a deep level stays put while those edges move, so its depth changes by that edge's shift.", "The formation energies and levels are from single points in our DFT code with r²SCAN, at the same k-point, on the structures that VASP relaxed: the perfect cell's and the defect's at charges of +1, 0 and −1. The elements' energies are our DFT code's too, as the chemical potentials are. The structures, the spins, the orbitals that decide which states count and the relaxation that follows a capture are VASP's. So are r²SCAN's own gap and band edges above, and the energy by which the perfect crystal traps a carrier, which therefore compares only roughly with the energies here.", "The level (+1/−1) takes more than one electron at once (negative U), and there the charge 0 lies 0.23 eV higher.", "At a charge of −1, it has 1 H at 1.86 Å. At a charge of +1, it has 2 Cl at 2.20 to 2.33 Å.", "These energies put the crystal 1 meV per atom above its competing phases of other formulas, which is within the functional's error, so it is taken as level with them, which narrows the chemical potentials' range or fixes them. From its element at 0 K, whatever else that would form, it costs 1.20 eV less.", "At a charge of 0 the defect can capture an electron from the conduction-band bottom, which frees 4.98 eV. The atoms then rearrange, by 28.7 amu^½ Å in mass-weighted distance, and give 2.55 eV to phonons, so the emission peaks at 2.43 eV. Of that relaxation, 0.43 eV is the correction for the cell's size, mostly for the ions' polarisation beyond it. The motion and its forces are only those within the cell. An atom moves by 1.5 Å or more, so that distance is too long if a like site lies nearer. By the forces that set off that motion, the phonons' mean energy is 31 meV, and so the Huang–Rhys factor is 82. That makes the band 0.66 eV wide at half its height in the cold, and 0.90 eV at 300 K. The two states' parabolas cross 0.58 eV up, which is the classical barrier to capture without light. Any error in HSE06's gap passes into these energies. This capture is at the level (0/−1), 1.63 eV above the valence-band top and 4.98 eV below the conduction-band bottom. That isn't among the levels above, since the state at a charge of 0 misses being stable by 0.23 eV where it comes nearest. In that state, with one unpaired electron and 79% of the atoms' spin on two Cl, it has 2 Cl at 2.55 to 2.76 Å and 2 Ba at 2.99 Å, and one Cl atom has moved 0.9 Å away from it. One pair of parabolas doesn't describe so long a move, so the phonons' energy, the Huang–Rhys factor and the barrier can't be trusted. The electron is taken from its band's edge, though by this method it first traps itself in this crystal, by 0.91 eV, which would lower the zero-phonon line by as much. In our tests in GaN, this method's emission peaks were 0.15 to 0.9 eV too low.", "Cl₂, H₂ and O₂ are taken as no richer than at 1000 K and 1 bar, and all else is at 0 K. With the Fermi level less than 2.23 eV below the conduction-band bottom its energy is below zero, so it would form until it had pushed the Fermi level back.", "Each charge's spin was chosen at a k-point that splits degenerate levels, and in PBEsol unless another came close there, so a higher one may be the true one. Only its likeliest places were calculated, so a lower one may have been missed. Only the nearest neighbours are listed, so longer bonds may be left out. HSE06 often makes so wide a gap too narrow, by a few tenths of an eV or, in the widest, by over 2 eV, so levels may lie further from one edge or both than is given, and one just inside the true gap may be missed. The edges' error also passes into the formation energies of charged states, and of those with a shallow or localised carrier."]}, "run_times": {"this_property": ["Our DFT code, r²SCAN single point (24 atoms, 24 k-points): 13 s on 4 vCPUs (AMD EPYC).", "Our DFT code, HSE06 single point with band energies (24 atoms, 12 k-points, bands at 2 k-points): 88 s on 16 vCPUs (AMD EPYC).", "Our DFT code, r²SCAN single point with band energies (24 atoms, 48 k-points, bands at 4 k-points): 22 s on 4 vCPUs (AMD EPYC).", "Our DFT code, r²SCAN DFPT Γ-point phonons, permittivity and Born charges with their ground state (24 atoms, 24 k-points, further k-points of its own for the field's response): 49 s on 16 vCPUs (AMD EPYC).", "pydefect, finite-size charge corrections, 15 runs: 2 to 3 s each on 4 vCPUs (AMD EPYC), summing to 35 s.", "Our DFT code, r²SCAN single point, 4 runs (1 k-point): from 32 s (72 atoms) to 1.8 min (73 atoms, spin-polarised) on 4 vCPUs (Intel Xeon), summing to 4.1 min.", "Its runs, timed or not, include those on the perfect crystal, and any on an element, but not those behind its hull of competing phases."]}}